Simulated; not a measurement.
{"formula": "Ra2PoO4", "space_group": "I4/mmm", "property": "spin–orbit splittings at the band edges", "method": {"name": "r²SCAN with spin–orbit coupling", "program": "dft", "known_error": "In our tests on 11 semiconductors with no atom heavier than tellurium, r²SCAN's split-off energies were typically 5% under the measured ones (in Carrier and Wei, arXiv:cond-mat/0403409), while its gaps are usually too narrow, and its spin splittings have had only one test against measurement (Sakano et al., arXiv:1205.3005)."}, "notes": ["The bands, and so the gap, were made self-consistent with spin–orbit coupling, with no atom moved.", "The crystal has an inversion, which with time reversal keeps every level twofold, so no band's spins are split.", "Coordinates of k are in the reciprocal axes of the conventional cell.", "The remaining notes are on the crystal's structure and ground state.", "Rough estimates, from structures that learned potentials relaxed, put some other structures of this formula higher, and DFT didn't calculate them.", "Nearly all the compounds of Po and Ra from which the hull is built are copies of like elements' compounds, so a missing competing phase is likelier than usual.", "The ground state's two gaps alone don't show whether spin–orbit coupling has inverted the bands.", "Without spin–orbit coupling, the gap in r²SCAN of a compound of Pb, Bi or Po can be far wider than the real one, as it is in PbTe and Bi₂Te₃.", "With spin–orbit coupling a gap in r²SCAN is usually too narrow, unless the bands are inverted, so it needn't be nearer the real one than the gap without."], "caution": "Some of these results are doubtful; see the notes after them.", "structure": {"cell": {"a": 4.442, "c": 13.953}, "sites": [["Ra", "4e", 0, 0, 0.3528], ["Po", "2a", 0, 0, 0], ["O", "4c", 0, 0.5, 0], ["O", "4e", 0, 0, 0.1626]], "relaxed_in": "r²SCAN", "starting_structure": "a guess, made by putting other elements into another crystal's structure, with its cell estimated from like compounds, by learned potentials and a fit to DFT's volumes"}, "values": {"r²SCAN_gap_without_the_coupling_eV": 0.6, "r²SCAN_gap_with_the_coupling_eV": 0.33, "valence_top_at": "zone-boundary point k = (0.5, 0.5, 0.5)", "conduction_bottom_at": "zone-boundary point k = (0.5, 0.5, 0.5)", "valence_spin_splitting_meV": 0, "valence_spin_splitting_coefficient_α_eV_Å": 0, "conduction_spin_splitting_meV": 0, "conduction_spin_splitting_coefficient_α_eV_Å": 0}, "ground_state": {"method": "r²SCAN", "program": "dft", "energy_above_hull_meV_per_atom": 0, "magnetic_order": "none"}, "notes_on_the_results": {"notes": ["In so narrow a gap the coupling may have inverted the bands, which this calculation doesn't check.", "Without the coupling, the conduction edge at the zone-boundary point k = (0.5, 0.5, 0) has three levels within 1.70 eV. With it, the second pair of levels there lies 1.51 eV higher than the first, and the third 2.49 eV higher. The closest fit to one threefold level has a split-off energy of 1.63 eV. That doesn't count as a value, since levels so far apart may be unrelated, and fit by chance.", "Without the coupling, the valence edge isn't a threefold level that lies clear of the other bands, so it gets no split-off energy."]}, "run_times": {"this_property": ["r²SCAN+SOC single point with band energies (7 atoms, 100 k-points, with a search for the band edges over many further k-points): 43 s on 16 vCPUs (Intel Xeon)."]}}